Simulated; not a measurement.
{"formula": "SnW(PO4)2", "space_group": "C2/m", "property": "electronic permittivity and Born charges", "method": {"name": "HSE06 perturbation theory, with the ions held, on the structure from r²SCAN+U (U = 3 eV on W), in its magnetic order and averaged over that order's domains", "program": "dft", "known_error": "In our tests of HSE06 on 15 magnetic insulators, beside four in which it gave no value or didn't finish, the electronic permittivity was typically 6% from the measured one, and no crystal's mean error was much over 10%, except in two compounds of Eu, whose values were 20 and 51% too high, but no tested crystal had a moment on a 4d or 5d metal."}, "notes": ["The indices and the reflectance, at normal incidence, hold well below the gap and above the vibrations, and the polarisability is by Clausius and Mossotti's relation. A single permittivity is a mean over directions, and the single index and the reflectance follow from the mean electronic permittivity. The principal indices are listed lowest first, and the birefringence is their spread.", "Tensors have x along a and y in the plane of a and b, and a Born tensor is that of the atom at its site's listed position, with a row for each direction of the field. An element's sites are numbered in the structure's order.", "The values leave out spin–orbit coupling.", "The remaining notes are on the crystal's structure and ground state.", "The gap in r²SCAN+U may be too narrow, but a U on Mo or W can also open a gap in a crystal that is really a metal.", "The magnetic orders were compared without spin–orbit coupling, which is strong on W, and can change which is lowest.", "r²SCAN+U can choose the wrong magnetic order, or give one to a crystal that really has none."], "caution": "Some of these results are doubtful; see the notes after them.", "values": {"electronic_permittivity": 3.59, "refractive_index": 1.89, "principal_refractive_indices": [1.848, 1.898, 1.935], "birefringence": 0.086, "reflectance_below_the_gap": 0.095, "electronic_polarisability_Å3_per_formula_unit": 17.7, "electronic_permittivity_tensor": [[3.6, 0, 0.01], [0, 3.42, 0], [0.01, 0, 3.74]], "born_charges_e": [{"site": "Sn", "mean": 3.58, "tensor": [[3.61, 0, -0.15], [0, 2.68, 0], [-0.82, 0, 4.44]]}, {"site": "W", "mean": 4.93, "tensor": [[5.59, 0, -0.57], [0, 4.28, 0], [0.84, 0, 4.91]]}, {"site": "P", "mean": 4.23, "tensor": [[4.2, 0, 0.47], [0, 4.79, 0], [-0.03, 0, 3.68]]}, {"site": "O1", "mean": -2.07, "tensor": [[-3.36, 0, -1.32], [0, -1.17, 0], [-1.2, 0, -1.69]]}, {"site": "O2", "mean": -1.94, "tensor": [[-2.34, 0, 0.6], [0, -1.41, 0], [0.86, 0, -2.07]]}, {"site": "O3", "mean": -2.23, "tensor": [[-1.55, -1.14, 0.3], [-0.95, -2.85, 0.45], [0.18, 0.31, -2.3]]}]}, "structure": {"cell": {"a": 8.071, "b": 5.328, "c": 7.459, "beta": 92.21}, "sites": [["Sn", "2a", 0, 0, 0], ["W", "2c", 0, 0, 0.5], ["P", "4i", 0.364, 0, 0.7217], ["O", "4i", 0.24, 0, 0.5588], ["O", "4i", 0.2903, 0, 0.9039], ["O", "8j", 0.0269, 0.2614, 0.2983]], "relaxed_in": "r²SCAN+U (U = 3 eV on W)", "starting_structure": "a calculated one from the Alexandria database"}, "ground_state": {"method": "r²SCAN+U", "program": "dft", "energy_above_hull_meV_per_atom": 39, "magnetic_order": "antiferromagnetic"}, "notes_on_the_results": {"notes": ["The structure's stability wasn't tested in HSE06. In r²SCAN+U a vibration at Γ is imaginary, at 239i cm⁻¹.", "The remaining notes are on the crystal's structure and ground state.", "The lowest calculated mixture of competing phases rests on the fitted energy of W, with which that metal's compounds are usually off by 0.1 eV for each of its atoms, and seldom by over 0.3. Alloys and other metal-rich compounds of W are left out in r²SCAN+U, and one of them might lower the mixture."]}, "run_times": {"this_property": ["HSE06 single point (24 atoms, 16 k-points, spin-polarised): 8.7 min on 16 vCPUs (Intel Xeon).", "HSE06 DFPT permittivity and Born charges with their ground state (24 atoms, 16 k-points, spin-polarised): 13 min on 32 vCPUs (Intel Xeon).", "Together these used 9.5 vCPU-hours."]}}